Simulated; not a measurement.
{"formula": "Ca3NiPd8", "space_group": "R-3m", "property": "altermagnetism and spin splitting", "method": {"name": "r²SCAN", "program": "dft", "known_error": "Its classing of a given order agreed with a second analysis for all 137 antiferromagnets in our tests, so it is as sure as the calculated order and structure."}, "notes": ["The remaining notes are on the crystal's structure and ground state.", "r²SCAN can give a metal moments that are too large, or that the real one lacks, and can choose the wrong order."], "values": {"is_altermagnet": false, "largest_spin_moment_within_a_sphere_μB": 0.9}, "structure": {"cell": {"a": 5.359, "c": 25.844}, "sites": [["Ca", "3a", 0, 0, 0], ["Ca", "6c", 0, 0, 0.1405], ["Ni", "3b", 0, 0, 0.5], ["Pd", "6c", 0, 0, 0.3327], ["Pd", "18h", 0.1665, 0.8335, 0.2457]], "relaxed_in": "r²SCAN", "starting_structure": "a calculated one from the Open Quantum Materials Database"}, "ground_state": {"method": "r²SCAN", "program": "dft", "energy_above_hull_meV_per_atom": 28, "magnetic_order": "antiferromagnetic"}, "notes_on_the_results": {"notes": ["In the calculated order, spins are parallel out to 5.36 Å, and opposed in all of the Ni–Ni pairs at 9.15 Å and in none at 9.28 Å. The real crystal's pattern can be another.", "It isn't an altermagnet, since a translation takes one spin's atoms to the other's, which makes the two spins' bands the same at every k-point. None of the orders that were searched is one."]}}